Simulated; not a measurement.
{"formula": "TiCu4Sn", "space_group": "F-43m", "property": "electric field gradients and quadrupole couplings", "method": {"name": "r²SCAN", "program": "dft", "known_error": "In our tests on 74 crystals, none a known magnet or with a U, 83 quadrupole couplings lay typically 10% from the measured ones, but small ones can be far off, and in four salts with nearly degenerate d orbitals Fe's Mössbauer splittings were mostly 1.6 to 3 times too large."}, "notes": ["The gradients are for atoms at rest. Vzz is the tensor's principal value of largest size. A coupling is the size of eQVzz/h, for the isotope's tabulated quadrupole moment Q (Stone, IAEA, INDC(NDS)-0833, 2021).", "Spin–orbit coupling is left out, which can move the gradients at and beside Sn. In our tests it moved some heavy elements' by next to nothing, and Bi's in Bi₂Se₃ by over half.", "The gradients are those of the magnetic state, whose order, uneven filling of the orbitals or slight distortion can give a site a gradient or an asymmetry that the structure's symmetry forbids. Where it makes a site's atoms differ, the largest is given. An NQR line leaves out the hyperfine field of that order, which would split it.", "The remaining notes are on the crystal's structure and ground state.", "r²SCAN can give a metal moments that are too large, or that the real one lacks, and can choose the wrong order."], "structure": {"cell": {"a": 6.956}, "sites": [["Ti", "4a", 0, 0, 0], ["Cu", "16e", 0.6254, 0.6254, 0.6254], ["Sn", "4c", 0.25, 0.25, 0.25]], "relaxed_in": "r²SCAN", "starting_structure": "a calculated one from the Alexandria database"}, "values": {"sites": {"Ti": {"Vzz_1e21_V_per_m2": 0.0}, "Cu": {"Vzz_1e21_V_per_m2": -4.98, "asymmetry": 0.0, "Vzz_axis": "along ⟨111⟩", "isotope": "63Cu", "quadrupole_coupling_size_MHz": 26.5, "highest_NQR_line_MHz": 13.3}, "Sn": {"Vzz_1e21_V_per_m2": 0.0}}}, "ground_state": {"method": "r²SCAN", "program": "dft", "energy_above_hull_meV_per_atom": 89, "magnetic_order": "ferromagnetic"}, "notes_on_the_results": {"notes": ["Among the atoms of Cu, Vzz lies along 4 different directions.", "By Löwdin's projections, Cu's d orbitals hold 9.76 electrons, and dxy + dx²−y² − (dxz + dyz)/2 − dz² is 0.00, with z along the axis of Vzz. These counts move charge from anions to cations, so they compare only between sites with like neighbours, and to about 0.03 electron. A positive imbalance makes Vzz more positive, but uneven p orbitals, which aren't counted, often outweigh it."]}, "run_times": {"this_property": ["r²SCAN single point with electric field gradients (6 atoms, 17×17×17 k-mesh, spin-polarised): 48 s on 16 vCPUs (Intel Xeon).", "r²SCAN single point with electric field gradients (6 atoms, 13×13×13 k-mesh, spin-polarised): 98 s on 4 vCPUs (Intel Xeon).", "r²SCAN single point (6 atoms, 1,024 k-points, spin-polarised): 54 s on 4 vCPUs (Intel Xeon).", "Together these used 23 vCPU-minutes."]}}